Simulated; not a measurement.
{"material": "amorphous Hf₂Y₂O₇ on Ga₂AsSb", "family": "amorphous insulators on silicon, germanium and other cubic channels", "design": {"channel": "Ga2AsSb", "host": "Y", "guest": "Hf", "share": 0.5, "nitrogen": 0}, "what": "one periodic stack of amorphous Hf₂Y₂O₇ and Ga₂AsSb(001), with two interfaces", "formula": "Ga48Hf24Y24As20O96Sb20", "method": "A stack is periodic, with two abrupt interfaces on Ga₂AsSb(001), and has no native oxide, interlayer, hydrogen or fixed charge. Both of the channel's faces end in Ga. The insulator has just enough extra anions to take the electrons of the faces' cut bonds. The channel is an unstrained, ordered cell of eight atoms, and not a random alloy. The insulator was melted and quenched between the faces by the learned potential PET-MAD, with every mass set to 25 u, under restraints that keep the channel whole, its back bonds free of anions, the anions apart and the film unpolarised. Then r²SCAN relaxed it for up to about eight steps at one k-point, with the channel's inner planes held, and lined up the two sides by the potentials at their atoms. The insulator's edges are medians over 6 cells of the glass alone, which PET-MAD quenched and r²SCAN relaxed. They are from PBE0 with 1/ε∞ of exact exchange, in one snapshot of PET-MAD's zero-point and 300 K vibrations. The channel's edges are HSE06's at r²SCAN's lattice, with the valence edge raised as spin–orbit coupling raises r²SCAN's. The code is our DFT code, but for the channel's lattice and spin–orbit shift and the glass's ε∞, which are VASP's.", "check_against_measurements": {"summary": "This method failed its check, against internal photoemission from one group on 12 channels and photoemission from seven groups on silicon. Between channels, a change in the insulator's conduction edge over the channel's valence edge was 0.68 eV off (root mean square), where 0.5 was allowed and predicting no change gives 0.70. A change of insulator was 0.69 eV off for electrons, against 0.64, and 0.87 for holes, against 0.92. Without silica, both were about twice as far off as predicting no change. Against internal photoemission, the conduction edges of insulators other than silica lay 0.5 eV too low on silicon, on average, and 0.5 eV too high on germanium. Barriers for holes were 0.7 eV too high on average, and Al₂O₃'s and HfO₂'s on silicon 0.9 to 2.3 eV too high. Nine of the alloy channels weren't compared, SiGe among them. The channel's gap, which the barrier for electrons subtracts, is unchecked, as are the density, the permittivity and the bonds.", "properties": {}}, "caveats": ["The potential feels no long-range field, and it sets where the ions near the interface end up, and so the interface's dipole. Melting eight pairs again in r²SCAN moved their mean barriers by up to 0.7 eV, and the standard errors leave that out.", "A stack has a gap if r²SCAN gives it over 0.3 eV at its one k-point. The others are averaged in, and the mean is unsound if they are the majority.", "By our own rule, a cell is partly crystallised if its cations' strongest Bragg peak is over half a perfect crystal's. Glassy ones have 0.15 to 0.4 of it, and some lie between.", "The hybrid's gaps of these glasses can miss those of real films by about 2 eV either way. Silica's is 9.9 eV against a measured 8.9 (Afanas'ev and Stesmans, 2000)."], "this_stack": {"electron_barrier_ev": 2.826, "hole_barrier_ev": 2.954, "r2scan_gap_at_one_k_point_ev": 1.12}, "mean_of_all_stacks": {"electron_barrier_ev": 2.508, "hole_barrier_ev": 3.271, "percent_with_a_gap": 100.0}, "partly_crystallised": false, "strongest_bragg_peak_of_the_cations": 0.284, "mean_atom_of_the_channel_faces": {"bonds_to_insulator_anions": 2.0, "bonds_to_insulator_cations": 0.125, "bonds_along_the_face": 0.0, "share_with_under_four_bonds": 0.062}, "largest_force_left_ev_angstrom": 0.069, "quench_ps": 13.8, "structure_from_learned_potential": {"lattice_angstrom": [[11.814, 0.0, 0.0], [0.0, 11.814, 0.0], [0.0, 0.0, 31.203]], "sites_fractional": [["Ga", 0.9737, 0.959, 0.4617], ["Ga", 0.2599, 0.2862, 0.4724], ["Ga", 0.9703, 0.5117, 0.477], ["Ga", 0.2246, 0.6944, 0.4793], ["Ga", 0.5323, 0.0159, 0.4776], ["Ga", 0.7232, 0.2478, 0.4676], ["Ga", 0.4741, 0.4815, 0.4754], ["Ga", 0.7655, 0.7943, 0.4738], ["As", 0.1172, 0.3799, 0.4233], ["Sb", 0.3712, 0.1214, 0.4334], ["As", 0.1312, 0.8588, 0.431], ["Sb", 0.3796, 0.6289, 0.425], ["As", 0.6117, 0.3781, 0.425], ["Sb", 0.88, 0.1331, 0.4259], ["As", 0.6281, 0.8873, 0.4261], ["Sb", 0.8586, 0.6336, 0.4245], ["Ga", 0.0176, 0.2521, 0.3773], ["Ga", 0.2404, 0.9997, 0.3818], ["Ga", 0.0088, 0.7464, 0.379], ["Ga", 0.239, 0.4984, 0.3786], ["Ga", 0.502, 0.2435, 0.3799], ["Ga", 0.745, 0.0067, 0.3778], ["Ga", 0.5143, 0.7554, 0.379], ["Ga", 0.7328, 0.4976, 0.3782], ["As", 0.125, 0.125, 0.3313], ["Sb", 0.375, 0.375, 0.3313], ["As", 0.125, 0.625, 0.3313], ["Sb", 0.375, 0.875, 0.3313], ["As", 0.625, 0.125, 0.3313], ["Sb", 0.875, 0.375, 0.3313], ["As", 0.625, 0.625, 0.3313], ["Sb", 0.875, 0.875, 0.3313], ["Ga", 0.0087, 0.0, 0.2839], ["Ga", 0.2413, 0.25, 0.2839], ["Ga", 0.0087, 0.5, 0.2839], ["Ga", 0.2413, 0.75, 0.2839], ["Ga", 0.5087, 0.0, 0.2839], ["Ga", 0.7413, 0.25, 0.2839], ["Ga", 0.5087, 0.5, 0.2839], ["Ga", 0.7413, 0.75, 0.2839], ["As", 0.125, 0.375, 0.2366], ["Sb", 0.375, 0.125, 0.2366], ["As", 0.125, 0.875, 0.2366], ["Sb", 0.375, 0.625, 0.2366], ["As", 0.625, 0.375, 0.2366], ["Sb", 0.875, 0.125, 0.2366], ["As", 0.625, 0.875, 0.2366], ["Sb", 0.875, 0.625, 0.2366], ["Ga", 0.0087, 0.25, 0.1893], ["Ga", 0.2413, 0.0, 0.1893], ["Ga", 0.0087, 0.75, 0.1893], ["Ga", 0.2413, 0.5, 0.1893], ["Ga", 0.5087, 0.25, 0.1893], ["Ga", 0.7413, 0.0, 0.1893], ["Ga", 0.5087, 0.75, 0.1893], ["Ga", 0.7413, 0.5, 0.1893], ["As", 0.125, 0.125, 0.142], ["Sb", 0.375, 0.375, 0.142], ["As", 0.125, 0.625, 0.142], ["Sb", 0.375, 0.875, 0.142], ["As", 0.625, 0.125, 0.142], ["Sb", 0.875, 0.375, 0.142], ["As", 0.625, 0.625, 0.142], ["Sb", 0.875, 0.875, 0.142], ["Ga", 0.0073, 0.005, 0.0936], ["Ga", 0.2457, 0.2415, 0.0942], ["Ga", 0.014, 0.4932, 0.0903], ["Ga", 0.2365, 0.7492, 0.0946], ["Ga", 0.5163, 0.9944, 0.0951], ["Ga", 0.7488, 0.2454, 0.0928], ["Ga", 0.5087, 0.5061, 0.095], ["Ga", 0.7532, 0.739, 0.0938], ["As", 0.1375, 0.3602, 0.0434], ["Sb", 0.3763, 0.1065, 0.047], ["As", 0.1167, 0.8709, 0.048], ["Sb", 0.3802, 0.6386, 0.0472], ["As", 0.6353, 0.3836, 0.0509], ["Sb", 0.8964, 0.1367, 0.0399], ["As", 0.6411, 0.8711, 0.0491], ["Sb", 0.8858, 0.6234, 0.038], ["Ga", 0.0735, 0.2093, 0.9846], ["Ga", 0.2428, 0.9734, 0.999], ["Ga", 0.9903, 0.7825, 0.9897], ["Ga", 0.2793, 0.4766, 0.0051], ["Ga", 0.4896, 0.2758, 0.0158], ["Ga", 0.7763, 0.9774, 0.0039], ["Ga", 0.5418, 0.7415, 0.0007], ["Ga", 0.7246, 0.5184, 0.995], ["O", 0.589, 0.024, 0.7123], ["O", 0.6059, 0.6479, 0.6038], ["O", 0.7216, 0.4298, 0.5858], ["O", 0.6146, 0.6997, 0.8538], ["O", 0.023, 0.4003, 0.5159], ["Y", 0.0298, 0.6982, 0.8499], ["O", 0.5372, 0.2458, 0.874], ["O", 0.063, 0.291, 0.935], ["O", 0.287, 0.4563, 0.8376], ["O", 0.0113, 0.4963, 0.8569], ["O", 0.8421, 0.3086, 0.9125], ["Y", 0.5185, 0.4299, 0.5895], ["Y", 0.7302, 0.1395, 0.7098], ["O", 0.7103, 0.7314, 0.7807], ["O", 0.608, 0.5847, 0.7305], ["Y", 0.3557, 0.8698, 0.6604], ["O", 0.7819, 0.1059, 0.8751], ["Hf", 0.4275, 0.2998, 0.9245], ["O", 0.1748, 0.599, 0.6551], ["Y", 0.9914, 0.5842, 0.6333], ["O", 0.5466, 0.2283, 0.9629], ["O", 0.839, 0.2982, 0.8296], ["O", 0.7387, 0.2136, 0.6189], ["O", 0.5077, 0.9664, 0.6299], ["O", 0.0618, 0.1347, 0.6363], ["Y", 0.6932, 0.2088, 0.9215], ["O", 0.0981, 0.2962, 0.8531], ["Hf", 0.3036, 0.6347, 0.8344], ["Y", 0.1294, 0.7438, 0.7323], ["O", 0.3765, 0.7713, 0.6014], ["O", 0.7522, 0.7684, 0.6875], ["O", 0.7109, 0.3283, 0.7109], ["Hf", 0.964, 0.2183, 0.8833], ["Hf", 0.8912, 0.1224, 0.6163], ["O", 0.8198, 0.955, 0.7927], ["O", 0.2025, 0.0496, 0.8559], ["O", 0.9477, 0.7541, 0.7852], ["O", 0.2581, 0.2948, 0.6176], ["O", 0.1612, 0.8892, 0.7775], ["O", 0.3357, 0.4195, 0.493], ["Y", 0.2742, 0.1844, 0.7299], ["Hf", 0.6448, 0.6275, 0.6663], ["O", 0.4566, 0.5665, 0.8055], ["O", 0.4501, 0.45, 0.9007], ["O", 0.9494, 0.9501, 0.6143], ["O", 0.1709, 0.268, 0.779], ["O", 0.3879, 0.6888, 0.8909], ["O", 0.972, 0.0716, 0.9166], ["O", 0.3001, 0.7681, 0.7132], ["O", 0.1999, 0.2848, 0.5281], ["Y", 0.8393, 0.6505, 0.74], ["O", 0.8029, 0.0427, 0.5654], ["Y", 0.6463, 0.1466, 0.5579], ["Hf", 0.7708, 0.379, 0.6477], ["O", 0.0118, 0.9079, 0.7046], ["O", 0.6349, 0.4819, 0.8575], ["O", 0.2327, 0.552, 0.956], ["Hf", 0.7935, 0.8021, 0.83], ["O", 0.8901, 0.2421, 0.6708], ["O", 0.8875, 0.8793, 0.5002], ["Hf", 0.8119, 0.1144, 0.8126], ["O", 0.5959, 0.3987, 0.7853], ["Y", 0.8263, 0.4739, 0.8745], ["Y", 0.5747, 0.5901, 0.9152], ["Y", 0.006, 0.9807, 0.7735], ["O", 0.7966, 0.9941, 0.6723], ["O", 0.1762, 0.8559, 0.6437], ["Y", 0.5261, 0.8396, 0.8816], ["Y", 0.1219, 0.9567, 0.9089], ["Hf", 0.6344, 0.9097, 0.6714], ["O", 0.7262, 0.0439, 0.9534], ["O", 0.1141, 0.5809, 0.4833], ["O", 0.3965, 0.2723, 0.8063], ["O", 0.1195, 0.5416, 0.5795], ["O", 0.9485, 0.3888, 0.752], ["Hf", 0.2882, 0.9234, 0.8187], ["Hf", 0.0075, 0.2536, 0.7168], ["Y", 0.5258, 0.4009, 0.7183], ["Hf", 0.8835, 0.3682, 0.5543], ["O", 0.3257, 0.0785, 0.7864], ["O", 0.7093, 0.8946, 0.8748], ["Hf", 0.2438, 0.7127, 0.9288], ["O", 0.7382, 0.5087, 0.9365], ["O", 0.791, 0.5157, 0.7892], ["Y", 0.5409, 0.8323, 0.5776], ["Hf", 0.155, 0.2035, 0.5839], ["O", 0.6691, 0.1756, 0.782], ["Hf", 0.8349, 0.8768, 0.5686], ["O", 0.9027, 0.7385, 0.606], ["O", 0.978, 0.1093, 0.8271], ["O", 0.8744, 0.8804, 0.9696], ["O", 0.5391, 0.976, 0.5339], ["Y", 0.164, 0.4303, 0.8997], ["O", 0.9211, 0.4179, 0.6157], ["Hf", 0.2618, 0.6479, 0.6], ["Y", 0.5069, 0.1264, 0.8136], ["O", 0.8474, 0.6621, 0.86], ["Y", 0.0961, 0.4321, 0.798], ["O", 0.4039, 0.2744, 0.6898], ["O", 0.1476, 0.3318, 0.6993], ["O", 0.8001, 0.5456, 0.6712], ["O", 0.5525, 0.5115, 0.5243], ["Hf", 0.8976, 0.8388, 0.6629], ["O", 0.875, 0.1722, 0.753], ["O", 0.2904, 0.264, 0.8929], ["O", 0.2872, 0.0454, 0.6794], ["O", 0.1619, 0.6219, 0.7911], ["O", 0.7142, 0.7735, 0.5302], ["O", 0.9425, 0.8713, 0.8699], ["O", 0.856, 0.5219, 0.5209], ["O", 0.9702, 0.2185, 0.5708], ["Y", 0.7057, 0.5897, 0.5483], ["Hf", 0.7776, 0.3514, 0.7738], ["Y", 0.392, 0.1552, 0.6289], ["O", 0.5964, 0.4551, 0.6547], ["O", 0.0761, 0.7665, 0.9401], ["O", 0.3584, 0.5159, 0.6067], ["O", 0.4474, 0.9755, 0.8459], ["O", 0.3827, 0.5161, 0.7137], ["O", 0.2709, 0.6441, 0.5331], ["O", 0.0948, 0.1035, 0.7243], ["Hf", 0.6347, 0.5861, 0.8041], ["O", 0.2073, 0.8215, 0.8659], ["Hf", 0.2384, 0.2054, 0.8333], ["O", 0.2579, 0.0796, 0.5891], ["Y", 0.4353, 0.6783, 0.7397], ["O", 0.1556, 0.0793, 0.9691], ["Y", 0.2705, 0.4351, 0.6668], ["Hf", 0.1237, 0.001, 0.6666], ["O", 0.9741, 0.6949, 0.692], ["O", 0.5882, 0.594, 0.9892], ["Hf", 0.1803, 0.4704, 0.5283], ["O", 0.7059, 0.8677, 0.6094], ["O", 0.5472, 0.7781, 0.9445], ["O", 0.6197, 0.1431, 0.486], ["O", 0.3769, 0.3619, 0.9836], ["Hf", 0.4704, 0.4064, 0.8353], ["O", 0.3689, 0.7732, 0.8019], ["O", 0.273, 0.878, 0.9521], ["O", 0.53, 0.7684, 0.6818], ["O", 0.7657, 0.2775, 0.5229], ["O", 0.1793, 0.6151, 0.8811], ["Hf", 0.8371, 0.962, 0.9106], ["O", 0.5071, 0.2472, 0.5859]]}, "structure_after_r2scan": {"lattice_angstrom": [[11.814, 0.0, 0.0], [0.0, 11.814, 0.0], [0.0, 0.0, 31.203]], "sites_fractional": [["Ga", 0.9652, 0.9618, 0.4645], ["Ga", 0.2553, 0.288, 0.4689], ["Ga", 0.9407, 0.5517, 0.4884], ["Ga", 0.2111, 0.7016, 0.4762], ["Ga", 0.5277, 0.0238, 0.4777], ["Ga", 0.7208, 0.2554, 0.4677], ["Ga", 0.4655, 0.4851, 0.476], ["Ga", 0.7519, 0.806, 0.476], ["As", 0.1213, 0.3879, 0.4218], ["Sb", 0.3664, 0.122, 0.4335], ["As", 0.1215, 0.8631, 0.4306], ["Sb", 0.376, 0.6355, 0.4257], ["As", 0.6038, 0.3795, 0.4248], ["Sb", 0.8805, 0.14, 0.4277], ["As", 0.6233, 0.8964, 0.4257], ["Sb", 0.8394, 0.6415, 0.4266], ["Ga", 0.0205, 0.2558, 0.3778], ["Ga", 0.2383, 0.9997, 0.3812], ["Ga", 0.0028, 0.743, 0.3801], ["Ga", 0.2438, 0.5022, 0.3777], ["Ga", 0.4994, 0.2412, 0.3796], ["Ga", 0.7482, 0.0106, 0.3784], ["Ga", 0.5146, 0.7565, 0.3791], ["Ga", 0.7282, 0.4947, 0.3784], ["As", 0.125, 0.125, 0.3313], ["Sb", 0.375, 0.375, 0.3313], ["As", 0.125, 0.625, 0.3313], ["Sb", 0.375, 0.875, 0.3313], ["As", 0.625, 0.125, 0.3313], ["Sb", 0.875, 0.375, 0.3313], ["As", 0.625, 0.625, 0.3313], ["Sb", 0.875, 0.875, 0.3313], ["Ga", 0.0087, 0.0, 0.2839], ["Ga", 0.2413, 0.25, 0.2839], ["Ga", 0.0087, 0.5, 0.2839], ["Ga", 0.2413, 0.75, 0.2839], ["Ga", 0.5087, 0.0, 0.2839], ["Ga", 0.7413, 0.25, 0.2839], ["Ga", 0.5087, 0.5, 0.2839], ["Ga", 0.7413, 0.75, 0.2839], ["As", 0.125, 0.375, 0.2366], ["Sb", 0.375, 0.125, 0.2366], ["As", 0.125, 0.875, 0.2366], ["Sb", 0.375, 0.625, 0.2366], ["As", 0.625, 0.375, 0.2366], ["Sb", 0.875, 0.125, 0.2366], ["As", 0.625, 0.875, 0.2366], ["Sb", 0.875, 0.625, 0.2366], ["Ga", 0.0087, 0.25, 0.1893], ["Ga", 0.2413, 0.0, 0.1893], ["Ga", 0.0087, 0.75, 0.1893], ["Ga", 0.2413, 0.5, 0.1893], ["Ga", 0.5087, 0.25, 0.1893], ["Ga", 0.7413, 0.0, 0.1893], ["Ga", 0.5087, 0.75, 0.1893], ["Ga", 0.7413, 0.5, 0.1893], ["As", 0.125, 0.125, 0.142], ["Sb", 0.375, 0.375, 0.142], ["As", 0.125, 0.625, 0.142], ["Sb", 0.375, 0.875, 0.142], ["As", 0.625, 0.125, 0.142], ["Sb", 0.875, 0.375, 0.142], ["As", 0.625, 0.625, 0.142], ["Sb", 0.875, 0.875, 0.142], ["Ga", 0.0058, 0.0068, 0.0942], ["Ga", 0.2439, 0.2421, 0.0945], ["Ga", 0.0115, 0.4942, 0.0902], ["Ga", 0.2349, 0.7498, 0.0949], ["Ga", 0.5149, 0.9955, 0.0956], ["Ga", 0.7465, 0.2472, 0.0932], ["Ga", 0.5073, 0.5077, 0.0952], ["Ga", 0.7516, 0.7393, 0.0934], ["As", 0.1319, 0.3597, 0.0444], ["Sb", 0.3733, 0.1061, 0.0478], ["As", 0.1114, 0.8703, 0.0496], ["Sb", 0.3761, 0.6374, 0.0474], ["As", 0.6293, 0.3821, 0.0507], ["Sb", 0.892, 0.1369, 0.041], ["As", 0.6357, 0.8715, 0.05], ["Sb", 0.8792, 0.6199, 0.0374], ["Ga", 0.065, 0.2088, 0.9867], ["Ga", 0.2377, 0.9738, 0.0012], ["Ga", 0.9796, 0.7856, 0.9919], ["Ga", 0.2712, 0.4776, 0.006], ["Ga", 0.4808, 0.2767, 0.0159], ["Ga", 0.7678, 0.981, 0.0055], ["Ga", 0.5348, 0.7431, 0.0015], ["Ga", 0.7144, 0.5145, 0.9942], ["O", 0.5619, 0.0286, 0.7122], ["O", 0.5939, 0.6632, 0.6064], ["O", 0.7075, 0.4394, 0.5881], ["O", 0.5987, 0.7063, 0.8528], ["O", 0.9911, 0.4126, 0.5089], ["Y", 0.0102, 0.6978, 0.8511], ["O", 0.5214, 0.2465, 0.874], ["O", 0.0558, 0.2883, 0.9369], ["O", 0.2674, 0.4584, 0.8396], ["O", 0.9945, 0.4984, 0.8584], ["O", 0.8344, 0.3091, 0.9138], ["Y", 0.5082, 0.4211, 0.5883], ["Y", 0.7132, 0.1337, 0.7128], ["O", 0.6967, 0.7303, 0.7804], ["O", 0.5797, 0.5836, 0.7327], ["Y", 0.3253, 0.8637, 0.6588], ["O", 0.7752, 0.1071, 0.878], ["Hf", 0.4139, 0.2982, 0.9248], ["O", 0.1625, 0.5983, 0.6475], ["Y", 0.9807, 0.5934, 0.628], ["O", 0.5353, 0.2286, 0.963], ["O", 0.8129, 0.2998, 0.8307], ["O", 0.7348, 0.2238, 0.6157], ["O", 0.4814, 0.9625, 0.6315], ["O", 0.0595, 0.1384, 0.6303], ["Y", 0.6821, 0.2125, 0.9221], ["O", 0.0824, 0.2996, 0.8544], ["Hf", 0.2859, 0.6368, 0.8362], ["Y", 0.099, 0.7475, 0.7382], ["O", 0.3588, 0.7679, 0.5991], ["O", 0.7273, 0.761, 0.6878], ["O", 0.6914, 0.3242, 0.7112], ["Hf", 0.9541, 0.2158, 0.8863], ["Hf", 0.8882, 0.1391, 0.6134], ["O", 0.806, 0.9559, 0.7959], ["O", 0.1882, 0.0537, 0.8586], ["O", 0.932, 0.7432, 0.7859], ["O", 0.2536, 0.2941, 0.6151], ["O", 0.1352, 0.8925, 0.7827], ["O", 0.3297, 0.4167, 0.4928], ["Y", 0.2529, 0.181, 0.728], ["Hf", 0.6198, 0.6264, 0.6689], ["O", 0.4353, 0.5673, 0.8066], ["O", 0.4349, 0.4493, 0.9022], ["O", 0.9274, 0.9648, 0.6228], ["O", 0.1465, 0.267, 0.7783], ["O", 0.3753, 0.6882, 0.8925], ["O", 0.9628, 0.0685, 0.9192], ["O", 0.2674, 0.7695, 0.7138], ["O", 0.1771, 0.2893, 0.5218], ["Y", 0.822, 0.6423, 0.7401], ["O", 0.8036, 0.0527, 0.5639], ["Y", 0.6417, 0.1503, 0.5569], ["Hf", 0.754, 0.3835, 0.6495], ["O", 0.995, 0.9037, 0.7072], ["O", 0.6145, 0.4868, 0.8572], ["O", 0.2197, 0.5541, 0.9579], ["Hf", 0.7734, 0.8008, 0.8317], ["O", 0.8779, 0.2358, 0.6724], ["O", 0.8793, 0.8811, 0.5028], ["Hf", 0.7959, 0.1164, 0.8152], ["O", 0.5751, 0.3947, 0.7857], ["Y", 0.8079, 0.4722, 0.8733], ["Y", 0.5593, 0.5922, 0.9154], ["Y", 0.9875, 0.9918, 0.7732], ["O", 0.7705, 0.9776, 0.6835], ["O", 0.1505, 0.8629, 0.6387], ["Y", 0.5103, 0.8434, 0.8829], ["Y", 0.1144, 0.9586, 0.9125], ["Hf", 0.6084, 0.9072, 0.6742], ["O", 0.7169, 0.0484, 0.9556], ["O", 0.0901, 0.601, 0.4816], ["O", 0.3762, 0.2738, 0.8067], ["O", 0.1117, 0.5245, 0.574], ["O", 0.929, 0.3944, 0.7534], ["Hf", 0.2692, 0.9256, 0.8206], ["Hf", 0.9912, 0.2589, 0.7192], ["Y", 0.5036, 0.3978, 0.7185], ["Hf", 0.8724, 0.381, 0.5565], ["O", 0.3033, 0.0796, 0.7867], ["O", 0.6929, 0.8981, 0.8768], ["Hf", 0.232, 0.7147, 0.9303], ["O", 0.7179, 0.4985, 0.9359], ["O", 0.7679, 0.514, 0.7903], ["Y", 0.5229, 0.8417, 0.578], ["Hf", 0.1519, 0.2089, 0.5796], ["O", 0.6526, 0.1708, 0.7832], ["Hf", 0.818, 0.8854, 0.5713], ["O", 0.8862, 0.7534, 0.6076], ["O", 0.9637, 0.1139, 0.8287], ["O", 0.8629, 0.8816, 0.972], ["O", 0.5348, 0.9849, 0.5344], ["Y", 0.1502, 0.4326, 0.9009], ["O", 0.9068, 0.4234, 0.62], ["Hf", 0.256, 0.6352, 0.5938], ["Y", 0.4863, 0.1273, 0.8129], ["O", 0.8276, 0.6608, 0.8618], ["Y", 0.0777, 0.4346, 0.7998], ["O", 0.3848, 0.2706, 0.6898], ["O", 0.1309, 0.3305, 0.6979], ["O", 0.7739, 0.5438, 0.6757], ["O", 0.5443, 0.5126, 0.5252], ["Hf", 0.8742, 0.8396, 0.6668], ["O", 0.8594, 0.1743, 0.7555], ["O", 0.2777, 0.2664, 0.8922], ["O", 0.262, 0.0436, 0.6766], ["O", 0.1452, 0.6229, 0.7937], ["O", 0.6982, 0.785, 0.5324], ["O", 0.9233, 0.8671, 0.8715], ["O", 0.8653, 0.5603, 0.5414], ["O", 0.9639, 0.2374, 0.569], ["Y", 0.6891, 0.6016, 0.5525], ["Hf", 0.7545, 0.3506, 0.7744], ["Y", 0.3795, 0.1476, 0.6277], ["O", 0.5759, 0.4539, 0.655], ["O", 0.0664, 0.7726, 0.943], ["O", 0.3553, 0.5119, 0.6069], ["O", 0.4306, 0.977, 0.8459], ["O", 0.3587, 0.5121, 0.7135], ["O", 0.261, 0.6349, 0.5276], ["O", 0.0726, 0.1052, 0.7225], ["Hf", 0.613, 0.5898, 0.8034], ["O", 0.198, 0.8253, 0.8696], ["Hf", 0.22, 0.2071, 0.8329], ["O", 0.2566, 0.087, 0.5803], ["Y", 0.4033, 0.6762, 0.7397], ["O", 0.1486, 0.0795, 0.9724], ["Y", 0.2534, 0.4326, 0.6643], ["Hf", 0.0951, 0.0001, 0.6644], ["O", 0.9564, 0.6905, 0.6915], ["O", 0.5824, 0.5964, 0.99], ["Hf", 0.1603, 0.4702, 0.5185], ["O", 0.6874, 0.8874, 0.6112], ["O", 0.5386, 0.7793, 0.9453], ["O", 0.619, 0.1484, 0.4858], ["O", 0.3668, 0.3617, 0.9847], ["Hf", 0.4516, 0.407, 0.8362], ["O", 0.3468, 0.7745, 0.8022], ["O", 0.2666, 0.8787, 0.9545], ["O", 0.5023, 0.7671, 0.6849], ["O", 0.7537, 0.2968, 0.5231], ["O", 0.1626, 0.6193, 0.8834], ["Hf", 0.8247, 0.961, 0.9122], ["O", 0.5012, 0.2402, 0.5873]]}, "definitions": "The barrier for holes is the channel's valence edge less the insulator's, and that for electrons is the insulator's conduction edge less the channel's. By our own rule, the glass's valence edge passes over one filled level for every 20 anions, which in oxides usually puts it 0.2 to 0.7 eV under the highest, and with nitrogen can put it further. Its conduction edge passes over up to as many empty levels that are spread over fewer than ten atoms.", "run_times": ["r²SCAN and HSE06 on the channel's crystal in our DFT code (8 atoms): 91 s on 16 vCPUs (AMD EPYC).", "melt, quench and vibrations of the glass with PET-MAD, 6 runs (99 atoms): 831 to 927 s each on 4 vCPUs (Intel Xeon).", "r²SCAN relaxation of the glass in our DFT code, 6 runs (99 atoms): 112 to 301 s each on 16 vCPUs (AMD EPYC, Intel Xeon).", "levels of the glass in our DFT code, once with HSE06 and twice with dielectric-dependent PBE0, 6 runs (99 atoms): 342 to 863 s each on 16 vCPUs (AMD EPYC, Intel Xeon).", "melt and quench of the insulator on the channel with PET-MAD, 10 runs (232 atoms): 831 to 1,155 s each on 16 vCPUs (Intel Xeon).", "r²SCAN relaxation of the stack in our DFT code, 10 runs (232 atoms): 315 to 903 s each on 16 vCPUs (AMD EPYC, Intel Xeon)."]}